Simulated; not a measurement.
{"property": "core-level binding energies and their shifts (XPS)", "surface": "Si(100)-(2×1), with one NH₂ and one H on each dimer, and every NH₂ on the same side of the row", "species": "CO2 (carbon dioxide), after a reaction on the surface. 1 of its O is bonded to 1 Si of the surface; its C is bonded to 1 Si of the surface. It has gone into one of the slab's bonds. Within the slab 1 Si–Si bond opened.", "structure_from": "r²SCAN+rVV10 in our DFT code relaxed it, after a search with a learned potential. That search was for the whole adsorbate and met this product on the way, so other products may lie lower, and the barrier to it wasn't calculated. In that functional it lies at -0.74 eV from the clean slab and the free adsorbate.", "series": ["Core levels of the products of the adsorption of oxidants on Si(100)-(2×1), with one NH₂ and one H on each dimer, and every NH₂ on the same side of the row, changing the oxidant", "Core levels of the products of the adsorption of CO2 on Si(100), changing how the surface is ended"], "slab": "The slab was cut from the bulk crystal, with 7 atomic layers and an H-capped back. The lowest 2 layers and their H are held. The top's arrangement is the lowest in DFT of several that annealing with the learned potential PET-MAD-S proposed. Here its cell has 56 Si, 28 H, 4 N, 2 O and C in all, on 1.18 nm², which makes 0.85 of the added species per nm².", "definition": "A binding energy is the energy that takes one electron out of that atom's core shell, with the other electrons relaxed and the nuclei held, as in the main line of an X-ray photoelectron spectrum (XPS). It counts from the clean face's vacuum level, with the substrate's own lines held where they are on the clean face, as spectra are aligned in practice. A measured spectrum counts from the sample's Fermi level, and so lies several eV lower, so it's the distances between the lines here, the substrate's included, that compare with one. A shift is this line less the other, so that a positive one is a higher binding energy. Its initial-state part is the change in the depth of the shell's Kohn–Sham level without a hole, and its final-state part is the rest, which is negative where the hole is better screened. Satellites, multiplets and vibrations are left out.", "method": "Plane-wave PAW DFT in VASP 6.6.1, in r²SCAN, HSE06 and PBEsol, all on that one structure, with a cutoff of 450 eV, real-space projectors, Gaussian smearing of 0.05 eV, a shifted 2×2 mesh, and the Coulomb kernel cut off across the vacuum. The PAW files are Si_GW, H, N_GW, O and C. Each energy is the difference of two self-consistent total energies, with and without the hole (ΔSCF). The hole is spherical and has no spin, and the rest of the core is frozen. The runs have no spin. The electron leaves the slab. Our own classical correction turns the thin slab, with a hole in every cell, into a thick solid with one hole. It treats the hole as a charge in a layered dielectric (after Komsa and Pasquarello, Phys. Rev. Lett. 110, 095505, 2013), whose permittivity is the slab's own answer to a field in r²SCAN. With a hole the bands' fillings are held, with few or no empty bands, so VASP's warnings of too few bands and of their order are expected. The energy is minimised until a step gains under 3 meV, or for at most 16 steps (twice, if those still gain over 30), in PBEsol from the ground state's orbitals, and then in each other functional from the last one's. That aims at the state which grows out of the ground state, though where the hole pulls an empty level down, electrons can drift into it. HSE06 took one point of that mesh, plus r²SCAN's change from there to the whole mesh. Charges are Bader's, from critic2, and count the hole's own. They're only a rough guide to a shift, since a hole makes its atom's basin swell, and the border between two atoms of one element moves easily. So a species' gain of Bader electrons overstates what the hole draws from the slab, most of all where its atom is bonded to the surface. A bond here is a distance within about 0.4 Å of the sum of two covalent radii.", "scale": "The calculation gives only differences, so each functional is made to match one measured line of each element, which no shift depends on: O 1s at 539.9 eV in H2O gas (as given by Ozaki et al., 2016); C 1s at 290.84 eV in CH4 gas (as given by Wang and Chong, 2025); Si 2p3/2 at 107.1 eV in SiH4 gas (our estimate from the 107.3 eV that Ozaki et al., 2016 give for Si 2p, which we take for the doublet's centre).", "known_errors": "Our lab check was on bare and ended faces of Si, Ge, diamond and SiC, small organic molecules on Si and Ge, and bare III–V faces. r²SCAN missed 31 measured shifts between two lines of one element in one sample by 0.12 eV on average, or 25% of their mean size (HSE06 by 0.12 eV and PBEsol by 0.14 eV), and by 0.6 at most, and had the right sign in 24 of the 25 of 0.2 eV or more. It missed 6 distances between lines of unlike elements by 0.17 eV on average, or 0.06% (HSE06 by 0.16 eV and PBEsol by 0.24 eV), and by 0.3 at most. In a change of those from one species or surface to another it missed by 0.23 eV, or 25% of the changes' mean size. That met our own marks. On the molecules by which we chose the PAW files, r²SCAN's shifts differed on average from those of all-electron PySCF, whose whole core relaxes, by 0.03 eV for O (2%; 8 molecules; 0.05 eV in the final-state part alone), 0.05 eV for C (1%; 10 molecules; 0.03 eV in the final-state part alone) and 0.18 eV for Si (7%; 6 molecules; 0.11 eV in the final-state part alone). In tests on a few insulators and semiconductors, a line moved by 0.03 eV on average and 0.16 at most with the holes twice as far apart, at the same coverage (21 holes, in PBEsol); by 0.03 eV on average and 0.10 at most with a thicker slab (9 holes, in PBEsol); by 0.01 eV on average and 0.08 at most with a finer k-mesh (15 holes, in PBEsol); by 0.03 eV on average and 0.13 at most with a cutoff of 600 eV and exact projectors (9 holes, in r²SCAN). No shift of a surface species from a free molecule was checked against measurements, and such a one also has the error of the face's vacuum level. The lines are for this coverage, and include the field of the species in the other cells. In three PBEsol tests outside metals, a quarter of the coverage moved a line by 0.14 to 0.37 eV, or 14 to 27% of the species' change to the vacuum level. A line also depends on its structure: bonds 0.02 Å shorter moved one molecule's Hf 4f by 0.22 eV.", "substrate": {"about": "Its own lines are of a hole on one atom near the clean slab's middle, which is only 6 Å under its outermost atoms, moved by their initial-state shifts to the mean of that element's atoms there.", "binding_energy_eV": {"Si 2p3/2": {"r²SCAN": 103.25, "HSE06": 103.36, "PBEsol": 103.39}}, "standard_deviation_of_those_atoms'_levels_in_r²SCAN_eV": {"Si": 0.16}, "electronic_permittivity_in_the_slab's_middle_in_r²SCAN": 11.2, "change_of_the_vacuum_level_from_the_clean_face's_in_r²SCAN_eV": 0.44}, "lines": [{"line": "O 1s", "atom": "O1", "which_is": "O in CO2, bonded to C, and to Si of the surface", "atoms_like_it_with_itself": 1, "bond_lengths_ang": {"C": [1.35], "surface Si": [1.69]}, "height_over_the_clean_face's_outermost_heavy_atom_ang": -0.4, "binding_energy_eV": {"r²SCAN": 536.26, "HSE06": 536.22, "PBEsol": 536.28}, "shifts": [{"from": "free CO2's O bonded to C", "eV": {"r²SCAN": -5.19, "HSE06": -5.21, "PBEsol": -5.15}, "initial-state_part_in_r²SCAN_eV": -1.7, "final-state_part_in_r²SCAN_eV": -3.49}], "in_r²SCAN": {"bader_charge_without_and_with_the_hole_e": [-1.41, -0.83], "species'_gain_of_bader_electrons_with_the_hole": 0.36, "correction_for_the_hole's_images_already_included_eV": 2.56}}, {"line": "C 1s", "atom": "C2", "which_is": "C in CO2, bonded to 2 O, and to Si of the surface", "atoms_like_it_with_itself": 1, "bond_lengths_ang": {"O": [1.21, 1.35], "surface Si": [1.93]}, "height_over_the_clean_face's_outermost_heavy_atom_ang": -0.2, "doubt": "Its energy was slow to settle, probably as electrons drifted into a level that the hole pulls down. So every functional's value may include some or all of that transfer, and a measured line may be split, or lie higher. ", "binding_energy_eV": {"r²SCAN": 291.55, "HSE06": 291.85, "PBEsol": 291.48}, "shifts": [{"from": "free CO2's C bonded to 2 O", "eV": {"r²SCAN": -6.08, "HSE06": -6.06, "PBEsol": -5.89}, "initial-state_part_in_r²SCAN_eV": -1.89, "final-state_part_in_r²SCAN_eV": -4.19}], "in_r²SCAN": {"bader_charge_without_and_with_the_hole_e": [1.01, 0.23], "species'_gain_of_bader_electrons_with_the_hole": 0.59, "correction_for_the_hole's_images_already_included_eV": 2.51}}, {"line": "O 1s", "atom": "O3", "which_is": "O in CO2, bonded to C", "atoms_like_it_with_itself": 1, "bond_lengths_ang": {"C": [1.21]}, "height_over_the_clean_face's_outermost_heavy_atom_ang": 1.0, "doubt": "Its energy was slow to settle, probably as electrons drifted into a level that the hole pulls down. So every functional's value may include some or all of that transfer, and a measured line may be split, or lie higher. ", "binding_energy_eV": {"r²SCAN": 535.26, "HSE06": 535.28, "PBEsol": 535.28}, "shifts": [{"from": "free CO2's O bonded to C", "eV": {"r²SCAN": -6.18, "HSE06": -6.14, "PBEsol": -6.14}, "initial-state_part_in_r²SCAN_eV": -2.72, "final-state_part_in_r²SCAN_eV": -3.46}], "in_r²SCAN": {"bader_charge_without_and_with_the_hole_e": [-1.16, -0.68], "species'_gain_of_bader_electrons_with_the_hole": 0.47, "correction_for_the_hole's_images_already_included_eV": 2.65}}, {"line": "Si 2p3/2", "atom": "Si4", "which_is": "surface Si bonded to N and 2 Si, and to O of the species", "atoms_like_it_with_itself": 1, "bond_lengths_ang": {"N": [1.71], "Si": [2.35, 2.35], "species O": [1.69]}, "height_over_the_clean_face's_outermost_heavy_atom_ang": -1.6, "binding_energy_eV": {"r²SCAN": 104.79, "HSE06": 104.88, "PBEsol": 104.75}, "shifts": [{"from": "the substrate's own line", "eV": {"r²SCAN": 1.55, "HSE06": 1.53, "PBEsol": 1.37}, "initial-state_part_in_r²SCAN_eV": 0.86, "final-state_part_in_r²SCAN_eV": 0.69}], "in_r²SCAN": {"bader_charge_without_and_with_the_hole_e": [1.55, 0.77], "correction_for_the_hole's_images_already_included_eV": 2.39}}, {"line": "Si 2p3/2", "atom": "Si5", "which_is": "surface Si bonded to H and 2 Si, and to C of the species", "atoms_like_it_with_itself": 1, "bond_lengths_ang": {"H": [1.49], "Si": [2.35, 2.35], "species C": [1.93]}, "height_over_the_clean_face's_outermost_heavy_atom_ang": -1.6, "binding_energy_eV": {"r²SCAN": 103.91, "HSE06": 104.01, "PBEsol": 103.93}, "shifts": [{"from": "the substrate's own line", "eV": {"r²SCAN": 0.66, "HSE06": 0.65, "PBEsol": 0.54}, "initial-state_part_in_r²SCAN_eV": 0.18, "final-state_part_in_r²SCAN_eV": 0.48}], "in_r²SCAN": {"bader_charge_without_and_with_the_hole_e": [1.08, 0.01], "correction_for_the_hole's_images_already_included_eV": 2.4}}], "agreement_of_the_functionals": {"shifts_whose_sign_they_agree_on": 5, "shifts_whose_sign_they_disagree_on": 0, "their_mean_span": "0.12 eV, or 3% of the shifts' mean size"}, "clean_face's_top_atoms'_binding_energies_in_r²SCAN_eV": ["Si bonded to N and 3 Si, 1.7 Å deep: 103.94", "Si bonded to H and 3 Si, 1.7 Å deep: 103.53", "Si bonded to 4 Si, 2.9 Å deep: 103.11"], "structure": {"about": "In Å, with z along the outward normal. The atoms with lines are numbered, and the rest of the species and the slab's nearest atoms follow.", "cell_ang": [[10.872, 0.0, 0.0], [0.0, 10.872, 0.0], [0.0, 0.0, 22.0]], "atoms": ["O1 0.00 0.00 0.00", "C2 0.90 -0.98 0.22", "O3 1.13 -1.33 1.35", "Si4 -0.84 0.85 -1.19", "Si5 1.83 -1.85 -1.23", "H 2.75 -2.78 -0.52", "N -1.93 1.89 -0.38", "Si 0.55 2.22 -2.49", "Si 0.40 -3.17 -2.54", "Si 3.15 -0.40 -2.52", "Si -2.21 -0.55 -2.50", "H -2.76 1.52 0.07", "H -1.59 2.70 0.12", "H -3.02 -1.49 0.97", "H 4.17 -3.79 0.57"]}, "run_times": ["the ground state of a slab in VASP, in PBEsol and then r²SCAN, with its answer to a field (91 atoms): 1,140 s on 16 vCPUs (AMD EPYC).", "the ground state of a slab in VASP, in PBEsol and then r²SCAN and then HSE06 (91 atoms): 506 s on 16 vCPUs (AMD EPYC).", "a core hole of a slab in VASP, in PBEsol and then r²SCAN, 5 runs (91 atoms): 289 to 391 s each on 16 vCPUs (AMD EPYC).", "a core hole of a slab in VASP, in PBEsol and then r²SCAN and then HSE06, 5 runs (91 atoms): 375 to 443 s each on 16 vCPUs (AMD EPYC, Intel Xeon)."]}